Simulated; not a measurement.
{"formula": "BaRu2Xe5F22", "space_group": "Fmmm", "property": "phonon spectrum", "method": {"name": "harmonic phonons by finite displacements in r²SCAN", "program": "Our DFT code for the forces and phonopy 4.13 for the interpolation, with our own scripts for the force constants and sums", "known_error": "In our tests of r²SCAN, 11 of 136 crystals with a measured structure had an imaginary mode, and in 7 crystals whose lowest mode was at 20i to 73i cm⁻¹, VASP's lay within 9 cm⁻¹ of it."}, "notes": ["The LO–TO splitting is from Born charges and ε∞ found by perturbation theory in our DFT code with PBEsol+U, on the crystal as relaxed in PBEsol+U, with a U of 3.5 eV on Ru, so the longitudinal modes and the highest frequency are less sure than the rest.", "The optical frequencies at Γ are without the shift of the longitudinal modes.", "The zone's boundary is listed only where a wave doubles the cell.", "A negative frequency is an imaginary one.", "Wavevectors q are in the reciprocal axes of the conventional cell.", "The values leave out spin–orbit coupling.", "The remaining notes are on the crystal's structure and ground state.", "The magnetic orders were compared without spin–orbit coupling, which is strong on Ru, and can change which is lowest.", "r²SCAN can choose the wrong magnetic order, or give one to a crystal that really has none."], "caution": "Some of these results are doubtful; see the notes after them.", "structure": {"cell": {"a": 12.15, "b": 13.731, "c": 13.65}, "sites": [["Ba", "4a", 0, 0, 0], ["Ru", "8d", 0.25, 0, 0.25], ["Xe", "4b", 0, 0, 0.5], ["Xe", "8c", 0, 0.25, 0.25], ["Xe", "8e", 0.25, 0.25, 0], ["F", "8h", 0, 0.3539, 0], ["F", "16m", 0, 0.1784, 0.121], ["F", "16n", 0.1232, 0, 0.1717], ["F", "16o", 0.1857, 0.1149, 0], ["F", "32p", 0.1862, 0.0961, 0.3279]], "relaxed_in": "r²SCAN", "starting_structure": "a calculated one from the Materials Project"}, "values": {"has_imaginary_modes": null, "highest_frequency_cm-1": 689, "optical_frequencies_at_gamma_cm-1": [15, 20, 23, 25, 32, 33, 35, 36, 38, 38, 40, 47, 50, 52, 54, 60, 61, 67, 67, 68, 69, 75, 77, 79, 80, 85, 85, 87, 89, 102, 108, 114, 121, 128, 130, 132, 137, 194, 196, 198, 200, 200, 203, 205, 206, 210, 216, 223, 225, 225, 231, 232, 240, 249, 253, 258, 259, 262, 262, 276, 280, 280, 281, 289, 292, 461, 478, 487, 493, 495, 499, 502, 503, 508, 526, 569, 585, 586, 586, 616, 637, 652, 653, 655, 655, 656, 657], "highest_longitudinal_frequency_at_gamma_cm-1": 687, "frequencies_at_zone_boundary_cm-1": {"q = (1, 0, 0)": [-12, 16, 17, 18, 20, 23, 23, 29, 40, 42, 46, 50, 50, 51, 53, 54, 55, 57, 62, 64, 67, 70, 71, 74, 76, 76, 77, 80, 82, 86, 87, 87, 92, 103, 111, 113, 125, 127, 128, 143, 196, 199, 203, 205, 205, 206, 208, 208, 211, 222, 224, 224, 229, 232, 233, 236, 250, 251, 259, 260, 260, 262, 278, 278, 279, 283, 289, 294, 477, 481, 489, 491, 493, 500, 502, 503, 510, 533, 570, 576, 582, 590, 615, 652, 653, 653, 655, 665, 667, 679], "q = (0, 1, 0)": [6, 15, 20, 24, 25, 26, 31, 38, 38, 40, 42, 43, 44, 48, 51, 54, 56, 59, 61, 62, 63, 64, 65, 66, 69, 82, 83, 85, 85, 89, 90, 95, 101, 103, 109, 111, 120, 124, 132, 135, 200, 201, 202, 205, 205, 206, 208, 214, 215, 215, 218, 224, 225, 228, 231, 234, 250, 254, 257, 260, 264, 264, 278, 279, 279, 284, 289, 293, 478, 478, 481, 493, 494, 500, 502, 503, 527, 545, 569, 583, 583, 596, 616, 636, 652, 653, 653, 662, 662, 689], "q = (1/2, 1/2, 1/2)": [16, 17, 20, 20, 23, 24, 26, 30, 34, 36, 41, 42, 43, 48, 49, 51, 55, 58, 61, 63, 65, 66, 67, 70, 70, 78, 80, 83, 85, 85, 93, 93, 101, 103, 115, 117, 124, 128, 131, 133, 200, 200, 201, 202, 205, 206, 207, 209, 210, 217, 225, 225, 228, 230, 231, 232, 250, 251, 260, 260, 261, 262, 278, 279, 281, 281, 291, 292, 476, 477, 491, 493, 498, 500, 501, 506, 512, 530, 572, 575, 584, 586, 628, 649, 652, 653, 657, 657, 667, 673], "q = (0, 0, 1)": [21, 22, 24, 25, 26, 28, 28, 30, 31, 35, 36, 38, 40, 42, 42, 50, 52, 53, 57, 59, 65, 67, 69, 72, 77, 78, 82, 83, 85, 91, 95, 100, 101, 112, 117, 117, 119, 125, 126, 130, 198, 199, 202, 206, 208, 210, 211, 214, 216, 216, 218, 224, 228, 228, 229, 231, 250, 251, 257, 259, 264, 266, 277, 280, 281, 281, 289, 292, 475, 481, 494, 496, 498, 498, 503, 507, 509, 520, 568, 576, 583, 587, 616, 652, 652, 653, 654, 664, 666, 685]}, "dispersion_cm-1": {"(ζ, 0, 0)": {"ζ = 0": [0, 0, 0, 15, 20, 23, 25, 33, 33, 35, 36, 38, 38, 40, 47, 52, 54, 55, 60, 61, 67, 67, 68, 69, 75, 77, 79, 80, 85, 85, 87, 89, 102, 114, 119, 121, 128, 130, 133, 137, 194, 197, 198, 200, 200, 205, 206, 210, 210, 223, 223, 225, 225, 231, 234, 240, 249, 253, 258, 259, 262, 262, 276, 280, 280, 281, 290, 292, 461, 478, 492, 493, 495, 499, 502, 503, 508, 526, 569, 585, 586, 586, 636, 637, 652, 653, 655, 656, 657, 673], "ζ = 1/2*": [-11, 15, 17, 21, 23, 24, 24, 28, 32, 36, 40, 42, 47, 48, 49, 52, 53, 62, 64, 64, 65, 65, 70, 71, 71, 76, 76, 80, 83, 84, 90, 90, 101, 105, 114, 117, 126, 130, 131, 138, 195, 200, 200, 202, 202, 205, 206, 210, 211, 224, 224, 224, 227, 231, 233, 238, 250, 252, 259, 260, 260, 261, 277, 279, 280, 282, 291, 292, 468, 479, 492, 493, 495, 498, 501, 504, 508, 530, 571, 576, 583, 587, 628, 651, 651, 654, 655, 656, 662, 676], "ζ = 1": [-12, 16, 17, 18, 20, 23, 23, 29, 40, 42, 46, 50, 50, 51, 53, 54, 55, 57, 62, 64, 67, 70, 71, 74, 76, 76, 77, 80, 82, 86, 87, 87, 92, 103, 111, 113, 125, 127, 128, 143, 196, 199, 203, 205, 205, 206, 208, 208, 211, 222, 224, 224, 229, 232, 233, 236, 250, 251, 259, 260, 260, 262, 278, 278, 279, 283, 289, 294, 477, 481, 489, 491, 493, 500, 502, 503, 510, 533, 570, 576, 582, 590, 615, 652, 653, 653, 655, 665, 667, 679]}, "(0, ζ, 0)": {"ζ = 0": [0, 0, 0, 15, 20, 23, 25, 32, 33, 36, 38, 38, 39, 40, 47, 50, 52, 56, 60, 62, 67, 67, 68, 69, 77, 77, 79, 80, 85, 85, 87, 102, 102, 108, 114, 121, 128, 130, 133, 137, 194, 198, 198, 200, 200, 203, 205, 206, 210, 216, 223, 225, 227, 232, 233, 240, 249, 253, 258, 259, 262, 262, 276, 280, 281, 283, 289, 292, 470, 478, 487, 493, 495, 502, 503, 505, 508, 552, 569, 585, 586, 586, 617, 637, 652, 653, 655, 655, 657, 687], "ζ = 1/2*": [7, 13, 18, 20, 21, 24, 31, 32, 34, 37, 37, 39, 43, 45, 49, 50, 58, 61, 63, 63, 64, 65, 66, 71, 71, 73, 75, 85, 87, 87, 88, 97, 98, 108, 115, 119, 124, 128, 128, 135, 198, 200, 202, 202, 202, 203, 206, 209, 210, 217, 219, 225, 226, 233, 233, 235, 250, 253, 258, 261, 262, 263, 277, 279, 280, 283, 289, 293, 474, 479, 482, 493, 494, 500, 503, 504, 519, 547, 569, 584, 584, 591, 616, 637, 652, 653, 656, 659, 659, 688], "ζ = 1": [6, 15, 20, 24, 25, 26, 31, 38, 38, 40, 42, 43, 44, 48, 51, 54, 56, 59, 61, 62, 63, 64, 65, 66, 69, 82, 83, 85, 85, 89, 90, 95, 101, 103, 109, 111, 120, 124, 132, 135, 200, 201, 202, 205, 205, 206, 208, 214, 215, 215, 218, 224, 225, 228, 231, 234, 250, 254, 257, 260, 264, 264, 278, 279, 279, 284, 289, 293, 478, 478, 481, 493, 494, 500, 502, 503, 527, 545, 569, 583, 583, 596, 616, 636, 652, 653, 653, 662, 662, 689]}, "(0, 0, ζ)": {"ζ = 0": [0, 0, 0, 15, 20, 23, 25, 32, 33, 35, 36, 38, 40, 41, 47, 50, 52, 54, 60, 61, 67, 68, 69, 71, 75, 77, 79, 80, 85, 85, 87, 89, 108, 114, 117, 121, 128, 130, 133, 137, 194, 197, 198, 200, 200, 203, 206, 209, 210, 216, 225, 225, 231, 232, 232, 240, 249, 253, 258, 259, 262, 262, 276, 280, 281, 281, 289, 293, 461, 487, 493, 495, 495, 499, 502, 503, 508, 526, 569, 585, 586, 586, 617, 647, 652, 653, 655, 656, 657, 681], "ζ = 1/2*": [13, 18, 19, 20, 24, 24, 26, 31, 32, 34, 39, 40, 40, 40, 41, 48, 49, 56, 58, 59, 64, 71, 71, 73, 73, 76, 77, 85, 87, 88, 91, 92, 107, 107, 116, 120, 126, 129, 130, 132, 197, 198, 201, 202, 203, 206, 209, 209, 211, 216, 224, 226, 230, 231, 231, 232, 250, 252, 258, 261, 261, 264, 276, 280, 281, 281, 289, 293, 464, 492, 493, 494, 496, 497, 503, 506, 508, 523, 568, 580, 585, 586, 616, 651, 652, 654, 655, 657, 661, 683], "ζ = 1": [21, 22, 24, 25, 26, 28, 28, 30, 31, 35, 36, 38, 40, 42, 42, 50, 52, 53, 57, 59, 65, 67, 69, 72, 77, 78, 82, 83, 85, 91, 95, 100, 101, 112, 117, 117, 119, 125, 126, 130, 198, 199, 202, 206, 208, 210, 211, 214, 216, 216, 218, 224, 228, 228, 229, 231, 250, 251, 257, 259, 264, 266, 277, 280, 281, 281, 289, 292, 475, 481, 494, 496, 498, 498, 503, 507, 509, 520, 568, 576, 583, 587, 616, 652, 652, 653, 654, 664, 666, 685]}}, "density_of_states": {"bin_width_cm-1": 40, "percent_of_modes": [12, 18, 10, 5, 2, 16, 9, 4, 0, 0, 0, 2, 8, 1, 4, 1, 7, 0], "percent_imaginary": 0.1}, "mean_frequency_cm-1": null, "zero_point_energy_meV_per_atom": null, "vibrational_entropy_J_per_K_mol_atoms": null, "isochoric_heat_capacity_J_per_K_mol_atoms": null}, "ground_state": {"method": "r²SCAN", "program": "our DFT code", "energy_above_hull_meV_per_atom": 0, "magnetic_order": "ferromagnetic", "kind_of_order_is_decided_in_this_method": false}, "notes_on_the_results": {"notes": ["The force constants are from frozen waves at 5 distinct wavevectors, on a superlattice that is at least 18 Å across. One more wave was calculated, where the interpolation was imaginary. One further wave was calculated apart, and the interpolation doesn't use it.", "It isn't settled whether any mode is imaginary. The lowest calculated mode is 12i cm⁻¹ at the zone-boundary point q = (1, 0, 0). That mode's stiffness is within the calculation's noise of zero. It has 62% of its kinetic energy on F and 36% on Xe. F moves furthest.", "The sums over the modes don't count as values, since they need every mode to be real, which is in doubt. With every imaginary mode, which is 0.1% of all, taken as a real one of the same size, the sums over the zone give a mean frequency of 243 cm⁻¹, a zero-point energy of 45.2 meV per atom, and at 298 K an entropy of 34.4 and a heat capacity of 21.3 J/(K·mol of atoms). The lowest gap in the spectrum runs from 143 to 194 cm⁻¹.", "The forces are those of its calculated ferromagnetic order at 0 K.", "The dispersion's lines are in the reciprocal axes of the conventional cell, and run from Γ up to the wave that doubles the primitive cell. A point with * is interpolated, which is least sure for the lowest branches, and can make a real mode imaginary. At ζ = 0 the longitudinal modes have their shift for that direction. Here the interpolation may well make the lowest modes too soft.", "The remaining notes are on the crystal's structure and ground state.", "The magnetic order is undecided, since the lowest states are too close to rank with confidence.", "The gap depends on the order: in r²SCAN and on the same k-points, another state, with opposed spins and no net moment, has a gap that is 0.06 eV wider.", "Without a U, the gap in r²SCAN of a compound with moments on an open d shell can be several times too narrow."]}, "run_times": {"this_property": ["Our DFT code, r²SCAN single point, 149 runs (spin-polarised): from 25 s (30 atoms, 4×4×4 k-mesh) to 4.0 min (90 atoms, 25 k-points) on 16 vCPUs (AMD EPYC), summing to 4.5 h.", "Our DFT code, r²SCAN single point, 14 runs (180 atoms, 15 k-points, spin-polarised): 5.0 to 6.5 min each on 32 vCPUs (AMD EPYC), summing to 78 min.", "Our DFT code, PBEsol+U single point (30 atoms, 16 k-points, spin-polarised): 25 s on 4 vCPUs (AMD EPYC).", "Our DFT code, PBEsol+U relaxation, 2 runs (30 atoms, spin-polarised): 23 s (16 k-points, 8 steps) and 23 s (4×4×4 k-mesh, 2 steps) on 16 vCPUs (AMD EPYC).", "Our DFT code, PBEsol+U single point with band energies, 2 runs (30 atoms, 4×4×4 k-mesh, spin-polarised): 31 s (bands at 28 k-points) and 35 s (bands at 48 k-points) on 16 vCPUs (AMD EPYC).", "Our DFT code, PBEsol+U DFPT permittivity and Born charges with their ground state (30 atoms, 3×3×3 k-mesh, further k-points of its own for the field's response, spin-polarised): 60 s on 16 vCPUs (AMD EPYC).", "phonopy, phonon spectrum and thermal properties from given force constants (30 atoms): 11 s on 4 vCPUs (AMD EPYC).", "phonopy, phonon density of states from given force constants (30 atoms): 7 s on 4 vCPUs (Intel Xeon).", "phonopy, phonon dispersion from given force constants (30 atoms): 2 s on 4 vCPUs (Intel Xeon).", "Together these used 115 vCPU-hours."]}}